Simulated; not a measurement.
{"formula": "Cu4InGa", "space_group": "F-43m", "property": "plasma frequency and Fermi velocity", "method": {"name": "r²SCAN", "program": "The DFT code and BoltzTraP2 26.3.1", "known_error": "In our tests on 28 metals, its plasma frequencies missed the measured ones by 13% in the median and were mostly too high, most of all in the magnets Fe and FeSn, at 1.7 and 2.6 times the measured."}, "notes": ["BoltzTraP2 interpolated the bands from 104 irreducible k-points. The sums over the Fermi surface are at 300 K, without spin–orbit coupling. The plasma frequency is Drude's, unscreened. All electrons are taken to have one mean free path λ, which isn't calculated. Correlations that make electrons heavier are left out."], "structure": {"cell": {"a": 6.924}, "sites": [["Cu", "16e", 0.6248, 0.6248, 0.6248], ["In", "4a", 0, 0, 0], ["Ga", "4c", 0.25, 0.25, 0.25]], "relaxed_in": "r²SCAN", "starting_structure": "a calculated one from the Alexandria database"}, "values": {"plasma_frequency_eV": 6.53, "rms_fermi_velocity_1e5_m_per_s": 9.86, "resistivity_times_mean_free_path_1e-16_ohm_m2": 11.9}, "ground_state": {"method": "r²SCAN", "program": "dft", "energy_above_hull_meV_per_atom": 87, "magnetic_order": "none"}, "notes_on_the_results": {"notes": ["On their own k-mesh, these sums have 0.23 states per eV and atom at the Fermi level."]}, "run_times": {"this_property": ["r²SCAN single point with band energies, 3 runs (6 atoms, 8×8×8 k-mesh): from 8 s (bands at 45 k-points) to 26 s (bands at 320 k-points) on 4 vCPUs (AMD EPYC), summing to 45 s.", "BoltzTraP2, band interpolation and Boltzmann transport, 2 runs (6 atoms, 3 bands): 9 s (104 irreducible k-points) and 10 s (45 irreducible k-points) on 4 vCPUs (AMD EPYC).", "Together these used 4.3 vCPU-minutes."]}}